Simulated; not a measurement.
{"material": "amorphous W₆₀Si₄₀", "nominal_atomic_percent": {"Si": 40.0, "W": 60.0}, "how_its_cells_were_made": "The learned potential PET-MAD-S 1.6 cooled 6 melts of about 100 atoms (starting temperature 2700 to 3200 K) at 30 to 35 K/ps, with its pressure corrected to DFT's, to 45% of their starting temperature, and then to 300 K in a few ps. VASP, in r²SCAN at one k-point, without spin, then relaxed each glass's atoms and volume at 0 K. So fast a quench leaves more disorder than a real glass has, and the composition may really crystallise or unmix.", "cell": "Number 4 of 5. One cell's values scatter about the glass's.", "atoms_in_the_cell": {"Si": 40, "W": 60}, "structure": {"method": "A learned potential's quench, relaxed in r²SCAN by VASP.", "cubic_cell_side_angstrom": 11.405, "positions_angstrom": {"Si": [[10.69, 10.34, 6.95], [1.46, 1.72, 1.57], [7.12, 9.48, 1.68], [3.0, 4.72, 4.26], [2.06, 3.48, 10.99], [5.94, 0.13, 5.69], [9.81, 0.57, 5.18], [7.34, 0.59, 2.17], [1.71, 7.83, 9.08], [8.88, 5.15, 5.78], [9.38, 10.69, 2.22], [10.05, 7.27, 4.84], [5.53, 8.69, 8.38], [8.53, 7.19, 0.36], [7.59, 7.62, 4.38], [8.37, 9.49, 8.88], [3.64, 0.95, 5.03], [2.12, 8.28, 0.77], [0.83, 5.79, 5.22], [2.48, 1.28, 7.87], [5.13, 4.85, 2.53], [1.32, 0.04, 3.33], [11.34, 6.24, 9.67], [8.64, 7.06, 8.67], [0.44, 10.17, 10.74], [3.23, 11.33, 9.95], [4.7, 6.95, 0.02], [7.43, 3.3, 10.68], [8.87, 2.52, 6.54], [8.11, 0.89, 11.07], [7.31, 4.78, 1.13], [0.92, 5.58, 1.53], [0.54, 1.83, 5.01], [9.62, 3.47, 4.08], [3.71, 9.81, 5.28], [3.71, 1.51, 2.55], [5.05, 1.41, 9.27], [4.94, 8.37, 3.65], [6.42, 10.86, 9.07], [9.98, 2.54, 9.82]], "W": [[4.94, 2.12, 6.89], [6.71, 4.03, 6.24], [8.2, 11.23, 6.96], [6.07, 9.03, 5.85], [2.44, 9.23, 3.26], [6.49, 6.6, 7.37], [5.22, 10.97, 3.3], [9.17, 8.23, 2.55], [0.72, 8.31, 6.24], [2.32, 3.11, 6.22], [9.75, 5.43, 2.27], [1.45, 10.28, 8.45], [0.19, 9.71, 1.75], [2.95, 7.16, 4.96], [7.43, 4.52, 3.62], [10.73, 8.61, 8.94], [7.91, 10.4, 4.2], [7.69, 1.81, 8.68], [3.69, 8.96, 10.16], [11.06, 3.88, 6.36], [8.81, 8.62, 6.55], [2.77, 10.97, 1.13], [4.39, 6.34, 9.02], [11.24, 3.34, 0.67], [8.68, 2.74, 1.51], [3.35, 8.18, 7.27], [10.58, 6.34, 7.23], [9.49, 4.93, 11.01], [1.64, 11.15, 5.81], [4.86, 4.42, 11.29], [0.6, 3.89, 3.52], [3.28, 3.59, 8.91], [1.12, 1.32, 10.08], [10.51, 0.71, 0.39], [8.65, 4.47, 8.35], [4.21, 5.0, 6.63], [5.81, 11.28, 0.21], [2.28, 5.98, 10.8], [4.92, 3.05, 4.29], [4.64, 9.06, 1.31], [9.19, 9.62, 11.34], [10.98, 7.49, 0.37], [7.58, 1.83, 4.44], [10.63, 1.36, 2.97], [11.2, 1.42, 7.43], [6.97, 5.94, 10.27], [5.54, 6.18, 4.65], [1.87, 5.76, 7.59], [9.94, 0.03, 9.32], [6.5, 6.95, 1.95], [3.39, 6.63, 2.25], [5.9, 3.94, 8.74], [2.85, 3.86, 1.88], [0.41, 3.94, 8.96], [6.63, 8.59, 10.59], [5.88, 2.59, 1.75], [3.88, 1.84, 0.01], [4.27, 10.75, 7.64], [10.85, 9.78, 4.34], [0.52, 7.31, 3.22]]}}, "density": {"method": "The volume that VASP's r²SCAN gave after the learned potential's quench.", "known_error": "Against 31 measured amorphous metals it was 3% high on average, and its root-mean-square error in a change was 9%.", "g_per_cm3": 13.6}, "resistivity": {"method": "Calculated by the Kubo–Greenwood formula, in r²SCAN without spin, by our plane-wave PAW DFT code, at 500 eV on a shifted 3×3×3 mesh. The formula's delta function is broadened to a half-width of 0.1 eV at 1/e of its height. The conductivity is averaged over the axes. The structure is VASP's relaxed one, with no thermal motion, so the temperature enters only by the Fermi function. Spin–orbit coupling, localisation beyond the cell, and a real sample's impurities, voids and surfaces are left out.", "known_error": "It narrowly missed our bar on 93 measured amorphous metals with under 40% of Mn, Fe and Co. It was about 10% low on average, and the root-mean-square error of the logarithm was 26% (32% among films), against 53% for one constant. By a split made afterwards, the 71 that are based on transition metals give 21% against 28%, with 83% of clearly different pairs in the right order, where our bar is 85%. All ten that measure over 300 µΩ cm came out at 0.4 to 0.7 of that. Only one of the 93 held nitrogen, and none was a boride or phosphide of an early transition metal.", "at_300_k_microohm_cm": 184.0, "at_other_broadenings_microohm_cm": {"0.05 eV": 198.0, "0.2 eV": 181.0, "0.4 eV": 168.0}, "notes_on_the_results": {"cautions": ["Among the checked alloys that were calculated at 100 to 200 µΩ cm, one constant did as well as this method (22%), so a small difference from another such alloy may not be real."]}}, "density_of_states": {"method": "Our sums over the same levels, in r²SCAN without spin, by our plane-wave PAW DFT code, each broadened by exp(−x²/s²) with s = 0.15 eV, and counting both spins.", "known_error": "It wasn't checked against measurements. A measured Sommerfeld coefficient is larger than the bare one, by the electrons' coupling to vibrations and spins.", "at_the_fermi_level_per_ev_and_atom": 0.5}, "run_times": ["r²SCAN ground state and Kubo–Greenwood sums in our DFT code (100 atoms): 155 s on 16 vCPUs (AMD EPYC)."]}